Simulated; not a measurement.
{"formula": "Y3ZrN4", "space_group": "Cmmm", "property": "phonon-limited electrical resistivity", "method": {"name": "Harmonic phonons and their coupling to the electrons by linear response in r²SCAN, without spin–orbit coupling, and then the Boltzmann equation, whose result our own script scales to the converged plasma energy", "program": "dft", "known_error": "In our tests it gave 0.35 to 1.6 times the measured resistivities of 37 compounds, and typically 0.85 times."}, "notes": ["The mesh of phonons stands for a supercell 12 Å wide. The electrons' smearing of 0.4 eV, with which the phonons were calculated, can hide a weak charge-density wave. For the sums over the Fermi surface, the phonons and their coupling were interpolated onto a much denser mesh.", "The resistivity that is given without an axis is the inverse of the conductivity's mean over directions, the mean free path is a mean too, and the plasma energy a root mean square.", "In our tests on 20 superconductors, λ in r²SCAN was typically 1.5 times the value inferred from experiment."], "caution": "Some of these results are doubtful; see the notes after them.", "structure": {"cell": {"a": 6.807, "b": 9.591, "c": 3.39}, "sites": [["Y", "2a", 0, 0, 0], ["Y", "4f", 0.25, 0.25, 0.5], ["Zr", "2b", 0.5, 0, 0], ["N", "4h", 0.2637, 0, 0.5], ["N", "4i", 0, 0.2587, 0]], "relaxed_in": "r²SCAN", "starting_structure": "a calculated one from the Alexandria database"}, "values": {"resistivity_300K_microohm_cm": 17, "resistivity_by_axis_300K_microohm_cm": {"a": 16, "b": 17, "c": 17}, "resistivity_rise_300K_percent_per_K": 0.47, "resistivity_77K_microohm_cm": 0.97, "resistivity_of_8nm_wire_along_best_of_three_axes_300K_microohm_cm": 34, "current_weighted_mean_free_path_300K_nm": 12, "drude_lifetime_300K_fs": 13, "electronic_thermal_conductivity_by_wiedemann_franz_300K_W_per_m_K": 44, "plasma_energy_eV": 4.8, "plasma_energy_by_axis_eV": {"a": 4.8, "b": 4.7, "c": 4.9}, "root_mean_square_fermi_speed_1e6_m_per_s": 0.9, "states_of_both_spins_at_fermi_level_per_eV_per_atom": 0.15, "electron_phonon_coupling_lambda": 0.34, "transport_electron_phonon_coupling": 0.41, "phonon_energy_below_which_half_of_the_transport_coupling_lies_meV": 45, "phonon_energy_below_which_half_of_the_resistivity_at_77K_lies_meV": 21}, "ground_state": {"method": "r²SCAN", "program": "dft", "energy_above_hull_meV_per_atom": 6, "magnetic_order": "none"}, "notes_on_the_results": {"notes": ["In μΩ cm, the resistivity is 1207 times the transport coupling, λ_tr, over the square of the plasma energy in eV, times 0.80 for how fully 300 K excites the phonons, and times 0.95 for the rest: the current favours the states that scatter least, and the bands change within kT of the Fermi level. The rise with temperature and the value at 77 K are by Ziman's formula, which at 77 K lay 10 to 80% above the full Boltzmann equation in our tests.", "The wire is a square one along b, the best of three directions at right angles, whose walls scatter every electron diffusely. Wires in other directions may differ: in our two tests on cubic metals, they gave up to 7% more in NiAl, and about twice as much in ReO₃.", "The mean free path isn't scaled to the converged plasma energy, and its convergence with the mesh for the Fermi surface wasn't checked. With an eighth of the points on the mesh for the Fermi surface, the resistivity comes out 2% lower, and the wire's differs by 1%. The full mesh's density of states is within 3% of the converged one. The phonons' own mesh wasn't refined. At q = (0, 0, 0.5), q = (0, 1, 0.5) and q = (0.5, 0.5, 0) in the reciprocal axes of the cell that is given, where a distortion would double the primitive cell, the phonons are merely interpolated, so an instability there could be missed."]}, "run_times": {"this_property": ["r²SCAN single point, 2 runs (8 atoms): 3 s (105 k-points) and 8 s (768 k-points) on 4 vCPUs (AMD EPYC 9R45).", "r²SCAN relaxation (8 atoms, 336 k-points, 4 steps): 9 s on 4 vCPUs (AMD EPYC 9R45).", "r²SCAN DFPT electron–phonon coupling with its ground state, Boltzmann resistivity and Eliashberg equations (8 atoms, 324 k-points, 12-point q-mesh, 6,144-point fine k- and q-mesh): 65 min on 60 vCPUs (Intel Xeon).", "Together these used 65 vCPU-hours."]}}